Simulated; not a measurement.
{"formula": "RbLi2BiCl6", "space_group": "R-3", "property": "band gap", "method": {"name": "HSE06, without phonons or spin–orbit coupling, but for the values that name the coupling", "program": "dft", "known_error": "In our tests on 56 compounds of Tl, Pb or Bi, HSE06 without spin–orbit coupling missed the measured gap by 0.5 eV on average, and was usually too wide."}, "notes": ["HSE06's band edges were sought on its k-mesh, at points where the ground state's bands lie at or near their edges, and where its own levels pointed to a narrower gap. So a place that symmetry doesn't fix is usually taken from those bands, and is only rough.", "The change that spin–orbit coupling makes to the gap is from HSE06 made self-consistent with it.", "In our tests on 16 gaps under 4 eV, HSE06 with the coupling was 0.2 eV narrower than measured on average, and it can be 1 eV narrower in an ionic crystal.", "Coordinates of k are in the reciprocal axes of the conventional cell."], "values": {"band_gap_eV": 4.79, "gap_type": "indirect, but nearly direct", "valence_top_at": "near k = (0, 0.19, 1.48)", "conduction_bottom_at": "zone-boundary point k = (0, 0, 1.5)", "least_direct_gap_eV": 4.81, "least_direct_gap_at": "zone-boundary point k = (0, 0, 1.5)", "band_gap_with_spin_orbit_eV": 3.87, "least_direct_gap_with_spin_orbit_eV": 3.89}, "structure": {"cell": {"a": 6.576, "c": 23.436}, "sites": [["Rb", "3a", 0, 0, 0], ["Li", "6c", 0, 0, 0.171], ["Bi", "3b", 0, 0, 0.5], ["Cl", "18f", 0.0018, 0.349, 0.438]], "relaxed_in": "r²SCAN+rVV10", "starting_structure": "a calculated one from the Alexandria database"}, "ground_state": {"method": "r²SCAN+rVV10", "program": "dft", "energy_above_hull_meV_per_atom": 35, "band_gap_eV": 4.24, "band_gap_with_spin_orbit_eV": 3.33, "magnetic_order": "none"}, "notes_on_the_results": {"notes": ["At their nearest, the two edges' k-points lie 0.21 Å⁻¹ apart."]}, "run_times": {"this_property": ["HSE06 single point with band energies, 2 runs (10 atoms): 13 s (16 k-points, bands at 3 k-points) and 14 s (25 k-points, bands at 5 k-points) on 16 vCPUs (Intel Xeon).", "HSE06+SOC single point with band energies (10 atoms, 16 k-points, bands at 3 k-points): 50 s on 16 vCPUs (AMD EPYC).", "Together these used 21 vCPU-minutes."]}}